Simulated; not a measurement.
{"formula": "Co3Pd", "space_group": "I4/mmm", "property": "relaxed structure and formation energy", "method": {"name": "r²SCAN", "program": "dft", "known_error": "On magnetic metals in our tests, it missed measured formation enthalpies by 0.08 eV per atom and volumes by 2% on average. Its competing phases and elements may have used any of our builds. Put on one zero, their energies agreed within 0.13 meV per atom in nine of ten, but about one magnetic run in fifty ended in another state."}, "notes": ["A learned potential took the relaxation's first steps, and DFT finished it. No distortion of lower symmetry was looked for, except any that an order of spins or orbitals brings, so the crystal may be unstable against one.", "The hull is built from a list of measured and predicted phases of these elements, in the same method. Most of those were relaxed by a learned potential and then loosely by DFT, which in a few left the potential's cell as it was.", "In our tests the cohesive energies of 22 transition metals missed by 0.4 eV per atom on average, and a compound carries its elements' errors in proportion.", "The states at the Fermi level are averaged over about 0.1 eV.", "A label such as Co1 counts that element's sites, in the structure's order.", "The formation energy is relative to ferromagnetic fcc Co (lower in r²SCAN than its usual form) and fcc Pd (ferromagnetic in r²SCAN, unlike the real metal; the moments lower that metal by about 10 meV per Pd atom).", "r²SCAN puts the magnetic metals Cr, Fe and Co too low in energy beside many of their compounds, so one that has been made can seem unstable, most of all where that element is among its competing phases. In our tests, the formation energies of CoSb, Co₂P, Zr₂Co, HfCo₂, FeGe, FeSi and Cr₃Si lay about 0.1 to 0.2 eV per atom above measured ones, but those of Pt's alloys with Cr or Fe (CrPt₃, FePt, FePt₃ and Fe₃Pt) lay about as far below.", "r²SCAN can give a metal moments that are too large, or that the real one lacks, and can choose the wrong order."], "structure": {"cell": {"a": 3.657, "c": 7.195}, "sites": [["Co", "2a", 0, 0, 0], ["Co", "4d", 0, 0.5, 0.25], ["Pd", "2b", 0, 0, 0.5]], "relaxed_in": "r²SCAN", "before_relaxation": {"source": "a calculated one from the Alexandria database", "space_group": "I4/mmm", "cell": {"a": 3.674, "c": 7.222}, "sites": [["Co", "2a", 0, 0, 0], ["Co", "4d", 0, 0.5, 0.25], ["Pd", "2b", 0, 0, 0.5]]}}, "values": {"formation_energy_eV_per_atom": 0.056, "energy_above_hull_meV_per_atom": 65, "cohesive_energy_eV_per_atom": 4.51, "band_gap_eV": 0.0, "states_at_fermi_level_per_eV_per_atom": 0.62, "unenhanced_sommerfeld_coefficient_mJ_per_K2_per_mol_of_atoms": 1.46, "density_g_per_cm3": 9.78, "volume_Å3_per_atom": 12.03, "magnetic_order": "ferromagnetic", "kind_of_order_is_decided_in_this_method": true, "net_moment_μB_per_formula_unit": 6.16, "dimensions_of_bonding": 3, "is_polar": false, "nearest_neighbours_Å": {"Co–Co": 2.56, "Co–Pd": 2.56}, "neighbours": {"Co1": "8 Co at 2.56 Å and 4 Pd at 2.59 Å [cuboctahedron]", "Co2": "8 Co (4 at 2.56 and 4 at 2.59 Å) and 4 Pd at 2.56 Å [cuboctahedron]", "Pd": "12 Co (8 at 2.56 and 4 at 2.59 Å) [cuboctahedron]"}, "shortest_distances_of_other_pairs_Å": {"Pd–Pd": 3.66}, "lowest_mixture_of_other_formulas": [{"formula": "Co", "share_of_atoms": 0.625}, {"formula": "CoPd2", "space_group": "I4/mmm", "share_of_atoms": 0.375, "formation_energy_eV_per_atom": -0.025, "structure_is_from": "Alexandria"}], "energy_above_that_mixture_meV_per_atom": 65}, "notes_on_the_results": {"notes": ["Another structure of this formula, one built by analogy with a form of Co₃Pt, in space group P6_3/mmc, lies 41 meV per atom below the crystal. That structure has a formation energy of 0.015 eV per atom and 11.9 Å³ per atom, and is listed with 8 atoms in its primitive cell. On its own mesh of k-points, that structure's gap is zero in r²SCAN."]}, "run_times": {"relaxation_and_ground_state": ["The learned potential PET-OMat, first guess at the structure, which DFT may not use (4 atoms): 9 s on 4 vCPUs (AMD EPYC).", "r²SCAN single point, 10 runs: from 7 s (4 atoms, 200 k-points, spin-polarised) to 47 s (8 atoms, 512 k-points, spin-polarised, light settings) on 4 vCPUs, summing to 3.0 min.", "r²SCAN single point, 5 runs (spin-polarised): from 12 s (8 atoms, 512 k-points, light settings) to 29 s (16 atoms, 256 k-points, light settings) on 16 vCPUs (AMD EPYC), summing to 1.7 min.", "r²SCAN relaxation (4 atoms, 800 k-points, spin-polarised, 6 steps): 16 s on 4 vCPUs (AMD EPYC).", "r²SCAN relaxation, 5 runs (spin-polarised): from 9 s (8 atoms, 378 k-points, 5 steps) to 49 s (16 atoms, 210 k-points, 9 steps) on 16 vCPUs (AMD EPYC), summing to 1.8 min.", "r²SCAN single point with band energies (4 atoms, 4,500 k-points, bands at 392 k-points, spin-polarised): 19 s on 16 vCPUs (AMD EPYC).", "Together these used 75 vCPU-minutes."]}}